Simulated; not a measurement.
{"formula": "B4C", "space_group": "Cm", "property": "a dopant's or impurity's charge states, levels and formation energy", "of": {"defect": "interstitial K"}, "series": ["Guests between the atoms in B4C (Cm)", "K between the atoms in different crystals"], "results": {"r²SCAN": {"method": {"name": "r²SCAN supercell at one k-point, searched from several starting structures in PBEsol, corrected for its size, and set against HSE06's band edges, with the energies of the states that are stable or nearly so from a larger supercell of 315 atoms", "program": "VASP 6.6.1 for the supercells and the alignment of the band edges, and our DFT code for the host's permittivities, gap in HSE06 and competing phases, with our own scripts for the search, the relaxations and the size correction", "known_error": "As it's run here, against 10 measured levels of interstitials (all in Si or Ge), this method was 0.08 eV off on average, or 7% of the gap (18% at worst), where guessing mid-gap is 27% off. Any that it didn't find in the gap (2) count as at its edge. That passed our mark. The tests of the method as it's run here weren't blind: the calculation, and our rules for which values count, were refined after results on those cases had been seen, though nothing was fitted to them. Formation energies were checked only for 8 interstitial 3d metals in Si, and were 0.43 eV (16%) from measured ones on average, and mostly too low.", "formation_energies": "They are VASP's, all shifted by under 0.01 eV, which is our DFT code's difference from it on single points at a charge of +1, each with its own elements. That is because VASP's PAW files here are lighter."}, "values": {"host_band_gap_in_HSE06_eV": 3.8, "stable_charges": [1, 0], "further_charges_may_be_stable": true, "transition_levels": [{"charges": "+1/0", "above_valence_band_eV": 2.6, "below_conduction_band_eV": 1.2}], "formation_energy_with_fermi_level_at_valence_band_top_eV": {"+1": 8.9, "0": 11.5}, "formation_energy_with_fermi_level_in_mid_gap_eV": 10.8, "growth_for_these_energies": {"favours_the_defect": "most", "chemical_potentials_from_elements_at_0_K_eV": {"K": -0.59}, "in_equilibrium_with": ["solid KBC₇ from our own calculations", "solid KB₅C from our own calculations"]}, "unpaired_electrons": {"+1": 0, "0": 1}, "capture_of_a_carrier": {"charge_before": 0, "captures": "hole", "zero_phonon_line_eV": 2.6, "relaxation_energy_eV": 0.34, "mean_phonon_energy_meV": 75, "huang_rhys_factor": 4.5, "classical_barrier_to_nonradiative_capture_eV": 3.77, "emission_peak_if_radiative_eV": 2.26, "emission_width_at_300_K_eV": 0.4}}, "bader_charges": {"method": "Bader's partition of r²SCAN's density in our DFT code, on VASP's structures and spins, in units of e. They are usually much smaller than formal charges.", "doubt": "For this defect, or for many in silicon, our DFT code warned of the partition, or left some electrons in basins without a nucleus. So all these charges may be far off.", "by_the_cell's_charge": {"+1": {"guest": 0.6, "nearest_neighbours": [{"element": "B", "count": 9, "mean_charge": 0.45, "in_the_perfect_crystal": 0.44}, {"element": "C", "count": 2, "mean_charge": -2.52, "in_the_perfect_crystal": -2.35}]}, "0": {"guest": 0.6, "nearest_neighbours": [{"element": "B", "count": 9, "mean_charge": 0.42, "in_the_perfect_crystal": 0.44}, {"element": "C", "count": 2, "mean_charge": -2.51, "in_the_perfect_crystal": -2.35}]}, "−1": {"guest": 0.6, "nearest_neighbours": [{"element": "B", "count": 9, "mean_charge": 0.37, "in_the_perfect_crystal": 0.44}, {"element": "C", "count": 2, "mean_charge": -2.5, "in_the_perfect_crystal": -2.35}]}, "−2": {"guest": 0.6, "nearest_neighbours": [{"element": "B", "count": 10, "mean_charge": 0.42, "in_the_perfect_crystal": 0.47}, {"element": "C", "count": 2, "mean_charge": -2.5, "in_the_perfect_crystal": -2.35}]}}}, "second_code": {"method": "Our DFT code repeated the stable states in r²SCAN as single points on VASP's structures and spins, with its own PAW files and its own energies of the elements. It then searched each for a lower electronic state, with the spin free and the atoms held. The structures, the band edges, any change in a larger supercell and any hydrogen-like estimate are taken from the first calculation, so those aren't checked.", "levels_above_valence_band": {"(+1/0)": {"VASP_eV": 2.6, "dft_eV": 2.58, "difference_as_percent_of_the_gap": -0.5}}, "formation_energy_from_the_elements_in_mid_gap": {"VASP_eV": 10.21, "dft_eV": 10.21, "difference_as_percent": 0.0}, "search_by_charge": {"+1": "It found no state more than 0.05 eV lower.", "0": "It found no state more than 0.05 eV lower.", "−1": "It found no state more than 0.05 eV lower.", "−2": "It found no state more than 0.05 eV lower."}}, "g0w0": {"method": "Our DFT code ran G₀W₀ from r²SCAN, without spin–orbit coupling, on the host's own cell, with a k-mesh of 4×4×4, and on the defect's closed shells, with the supercell's 120 sites and one k-point. A closed shell's quasiparticle gives the level with the atoms held, and our own code corrects that for the cell's size, taking its charge as a point. VASP's energy of the relaxation that follows is added where an electron leaves, and subtracted where one arrives. A level that takes several electrons at once is the mean of its steps. These levels weren't converged in the cell's size or checked against measurements, and a d or f level can depend strongly on the functional from which G₀W₀ starts.", "host's_gap_eV": 4.06, "levels": {"(+1/0)": {"r²SCAN's_level_as_percent_of_HSE06's_gap": 68, "G₀W₀'s_level_above_its_valence_band_eV": 2.62, "as_percent_of_its_gap": 65, "steps": [{"from_charge": 1, "to_charge": 0, "G₀W₀'s_level_with_the_atoms_held_eV": 2.87, "r²SCAN's_relaxation_energy_eV": 0.26, "change_in_a_larger_supercell_eV": 0.01}]}}}}, "HSE06": {"method": {"name": "HSE06 supercell at one k-point, with the atoms relaxed from where r²SCAN left them after a search in PBEsol, and corrected for its size, with r²SCAN's changes of energy in a larger supercell of 315 atoms", "program": "Our DFT code, after the semilocal runs in VASP 6.6.1, with our own scripts for the search, the relaxations and the size correction", "known_error": "As it's run here, against 9 measured levels of interstitials (all in Si or Ge), this method was 0.13 eV off on average, or 12% of the gap (28% at worst), where guessing mid-gap is 26% off. Any that it didn't find in the gap (2) count as at its edge. That missed our pass mark, since it lacked over a fifth of the levels. It gave no value for 1 more. The tests of the method as it's run here weren't blind: the calculation, and our rules for which values count, were refined after results on those cases had been seen, though nothing was fitted to them."}, "values": {"host_band_gap_eV": 3.81, "stable_charges": null, "transition_levels": null}}, "DD-RSH-CAM": {"method": {"name": "DD-RSH-CAM supercell at one k-point, with the atoms relaxed from where r²SCAN left them after a search in PBEsol, and corrected for its size, with r²SCAN's changes of energy in a larger supercell of 315 atoms", "program": "Our DFT code, after the semilocal runs in VASP 6.6.1, with our own scripts for the search, the relaxations and the size correction", "known_error": "As it's run here, against 9 measured levels of interstitials (all in Si or Ge), this method was 0.23 eV off on average, or 20% of the gap (54% at worst), and mostly too high, where guessing mid-gap is 26% off. Any that it didn't find in the gap (2) count as at its edge. That missed our pass mark, since it lacked over a fifth of the levels. It gave no value for 1 more. The tests of the method as it's run here weren't blind: the calculation, and our rules for which values count, were refined after results on those cases had been seen, though nothing was fitted to them."}, "values": {"host_band_gap_eV": 4.02, "stable_charges": null, "transition_levels": null}}}, "agreement": "This defect has settled charges or levels only in r²SCAN, so no other functional confirms them.", "formation_energy_from_the_elements_in_mid_gap": {"about": "The guest comes from its element at 0 K, and any atom that it replaces returns to its own, so no compound limits their chemical potentials. The Fermi level is in the middle of HSE06's gap, and each method has its own lowest charge there. The elements have r²SCAN's structures and magnetic orders in each method, but for weak moments and moves worth under 0.05 eV, and any change that r²SCAN found in a larger supercell is added in each. Unless it's noted otherwise, the r²SCAN and rev-vdW-DF2 values are VASP's, shifted by our DFT code's difference from it on single points in r²SCAN. The HSE06 value comes from the same code and supercells as its levels, with no dispersion forces. The rev-vdW-DF2 value comes from single points in VASP on r²SCAN's structures and spins, at each charge within 0.5 eV of the lowest in r²SCAN. HSE06's and rev-vdW-DF2's formation energies haven't been checked against measurements.", "r²SCAN": {"program": "VASP, shifted towards our DFT code", "charge": 1, "energy_eV": 10.21}, "HSE06": {"no_value": "It isn't settled in this method."}, "rev-vdW-DF2": {"program": "VASP, shifted towards our DFT code", "charge": 1, "energy_eV": 9.58}, "agreement": {"on_the_sign": "they agree", "spread_eV": 0.63, "spread_as_percent_of_the_mean_size": 6}}, "explaining_quantities": {"about": "These are for the first supercell, and the charges that came out stable, except those whose energy is only an estimate. Each functional relaxes from the last one's structure, and stops once it's predicted to gain under 8 meV more (16 in r²SCAN, after its first step), so distances may be a few hundredths of an Å off its own minimum, or still the last one's. One k-point can split bonds that should be equal, by as much as 6% for a soft centre in a narrow gap, and so a splitting of that size doesn't show a real distortion. A guest's move off its site may be false too. Orbitals are Kohn–Sham ones at the supercell's one k-point, which misses the band edges, and count from that functional's own valence-band top with no correction for the cell's charge, so they aren't transition levels. The nearest atoms needn't all be bonded.", "host_band_edges_on_r²SCAN's_structure_with_the_mean_potentials_aligned": {"r²SCAN": {"valence_band_top_eV": 0.0, "conduction_band_bottom_eV": 3.24}, "HSE06": {"valence_band_top_eV": -0.43, "conduction_band_bottom_eV": 3.37}}, "host_static_permittivity_in_r²SCAN_principal_values": [7.3, 8.0, 8.2], "r²SCAN": {"moments_and_shares": "within VASP's atomic spheres", "by_charge": {"+1": {"nearest_atoms_Å": {"C": [2.22, 2.26], "B": [2.34, 2.35, 2.35, 2.36, 2.47, 2.47, 2.53, 2.56, 2.68, 2.74]}, "largest_move_of_a_host_atom_Å": 1.02, "the_cell's_moment_μB": 0, "highest_filled_orbital": {"eV": 0.99, "percent_on_the_guest": 6}, "lowest_empty_orbital": {"eV": 2.57, "percent_on_the_guest": 0}}, "0": {"nearest_atoms_Å": {"C": [2.21, 2.26], "B": [2.35, 2.35, 2.36, 2.36, 2.47, 2.48, 2.52, 2.55, 2.66, 2.74]}, "largest_move_of_a_host_atom_Å": 1.03, "the_cell's_moment_μB": 1, "moment_on_the_guest_μB": -0.01, "highest_filled_orbital": {"eV": 2.09, "percent_on_the_guest": 0}, "lowest_empty_orbital": {"eV": 2.56, "percent_on_the_guest": 1}}, "-1": {"is_settled": false, "nearest_atoms_Å": {"C": [2.24, 2.3], "B": [2.33, 2.33, 2.37, 2.41, 2.48, 2.51, 2.58, 2.6, 2.65, 2.75]}, "largest_move_of_a_host_atom_Å": 1.21, "the_cell's_moment_μB": 0, "highest_filled_orbital": {"eV": 1.61, "percent_on_the_guest": 2}, "lowest_empty_orbital": {"eV": 2.95, "percent_on_the_guest": 3}}, "-2": {"is_settled": false, "nearest_atoms_Å": {"C": [2.24, 2.3], "B": [2.32, 2.34, 2.38, 2.42, 2.5, 2.51, 2.56, 2.59, 2.64, 2.72]}, "largest_move_of_a_host_atom_Å": 1.24, "the_cell's_moment_μB": 1, "moment_on_the_guest_μB": 0.02, "highest_filled_orbital": {"eV": 2.41, "percent_on_the_guest": 3}, "lowest_empty_orbital": {"eV": 2.96, "percent_on_the_guest": 3}}}}, "HSE06": {"moments_and_shares": "Hirshfeld's and Voronoi's, in our DFT code", "by_charge": {"+1": {"is_settled": false, "nearest_atoms_Å": {"C": [2.21, 2.27], "B": [2.34, 2.35, 2.35, 2.36, 2.47, 2.47, 2.53, 2.56, 2.68, 2.74]}, "largest_move_of_a_host_atom_Å": 1.03, "the_cell's_moment_μB": 0, "highest_filled_orbital": {"eV": 1.04, "percent_on_the_guest": 2}, "lowest_empty_orbital": {"eV": 3.18, "percent_on_the_guest": 0}}, "-1": {"is_settled": false, "nearest_atoms_Å": {"C": [2.24, 2.3], "B": [2.33, 2.33, 2.37, 2.41, 2.48, 2.51, 2.58, 2.6, 2.64, 2.75]}, "largest_move_of_a_host_atom_Å": 1.22, "the_cell's_moment_μB": 0, "highest_filled_orbital": {"eV": 1.7, "percent_on_the_guest": 1}, "lowest_empty_orbital": {"eV": 3.56, "percent_on_the_guest": 2}}, "-2": {"is_settled": false, "nearest_atoms_Å": {"C": [2.23, 2.3], "B": [2.32, 2.34, 2.38, 2.43, 2.5, 2.51, 2.56, 2.59, 2.64, 2.71]}, "largest_move_of_a_host_atom_Å": 1.25, "the_cell's_moment_μB": 1, "moment_on_the_guest_μB": 0.02, "highest_filled_orbital": {"eV": 2.59, "percent_on_the_guest": 1}, "lowest_empty_orbital": {"eV": 3.5, "percent_on_the_guest": 2}}}}, "DD-RSH-CAM": {"moments_and_shares": "Hirshfeld's and Voronoi's, in our DFT code", "by_charge": {"+1": {"is_settled": false, "nearest_atoms_Å": {"C": [2.23, 2.26], "B": [2.33, 2.35, 2.35, 2.36, 2.45, 2.47, 2.54, 2.56, 2.67, 2.74]}, "largest_move_of_a_host_atom_Å": 1.03, "the_cell's_moment_μB": 0, "highest_filled_orbital": {"eV": 1.01, "percent_on_the_guest": 2}, "lowest_empty_orbital": {"eV": 3.38, "percent_on_the_guest": 0}}, "-1": {"is_settled": false, "nearest_atoms_Å": {"C": [2.24, 2.29], "B": [2.33, 2.33, 2.37, 2.41, 2.48, 2.51, 2.58, 2.6, 2.64, 2.75]}, "largest_move_of_a_host_atom_Å": 1.22, "the_cell's_moment_μB": 0, "highest_filled_orbital": {"eV": 1.68, "percent_on_the_guest": 1}, "lowest_empty_orbital": {"eV": 3.78, "percent_on_the_guest": 2}}, "-2": {"is_settled": false, "nearest_atoms_Å": {"C": [2.23, 2.3], "B": [2.32, 2.34, 2.38, 2.43, 2.5, 2.51, 2.56, 2.59, 2.64, 2.71]}, "largest_move_of_a_host_atom_Å": 1.25, "the_cell's_moment_μB": 1, "moment_on_the_guest_μB": 0.02, "highest_filled_orbital": {"eV": 2.56, "percent_on_the_guest": 1}, "lowest_empty_orbital": {"eV": 3.71, "percent_on_the_guest": 2}}}}}, "structure": {"host": {"relaxed_in": "r²SCAN", "relaxed_by": "our DFT code", "cell": {"a": 8.752, "b": 5.594, "c": 5.045, "beta": 118.81}, "sites": [["B", "2a", 0, 0, 0], ["B", "2a", 0.1853, 0, 0.6569], ["B", "2a", 0.3835, 0, 0.6313], ["B", "2a", 0.694, 0, 0.8085], ["B", "4b", 0.0249, 0.1624, 0.324], ["B", "4b", 0.1327, 0.2567, 0.1186], ["B", "4b", 0.251, 0.2543, 0.5142], ["B", "4b", 0.3567, 0.1609, 0.3041], ["C", "2a", 0.1965, 0, 0.9944], ["C", "2a", 0.5729, 0, 0.9234], ["C", "2a", 0.8176, 0, 0.701]], "starting_structure": "a calculated one from the Alexandria database"}, "defect_in_r²SCAN": {"supercell_vectors_Å": [[-4.862, 0.0, 8.841], [-8.752, -5.594, 0.0], [8.752, -5.594, 0.0]], "the_16_nearest_atoms_from_the_guest_by_charge_Å": {"+1": [["C", -1.95, -0.02, -1.04], ["C", 2.0, -0.01, -1.07], ["B", -1.08, -1.68, 1.23], ["B", 0.52, 2.11, 0.9], ["B", 0.52, -2.11, 0.89], ["B", -1.08, 1.69, 1.24], ["B", 2.03, 1.4, -0.19], ["B", 2.02, -1.41, -0.18], ["B", -0.99, -0.01, -2.33], ["B", 0.98, -0.01, -2.36], ["B", -1.54, -0.02, 2.19], ["B", -2.35, -1.4, -0.21], ["B", -2.37, 1.37, -0.21], ["B", 2.05, 1.4, 1.59], ["B", 2.05, -1.42, 1.59], ["B", 0.79, -0.01, 2.93]], "0": [["C", -1.96, -0.02, -1.04], ["C", 2.0, -0.01, -1.06], ["B", 0.52, 2.11, 0.9], ["B", -1.07, -1.69, 1.24], ["B", 0.52, -2.13, 0.89], ["B", -1.07, 1.68, 1.27], ["B", 2.03, 1.39, -0.18], ["B", 2.02, -1.42, -0.18], ["B", -0.99, -0.01, -2.32], ["B", 0.99, -0.01, -2.36], ["B", -1.51, -0.02, 2.19], ["B", -2.35, -1.4, -0.19], ["B", -2.38, 1.36, -0.21], ["B", 2.05, 1.39, 1.59], ["B", 2.05, -1.42, 1.59], ["B", 0.8, -0.02, 2.93]], "-1, not settled": [["C", -1.94, 0.06, -1.13], ["C", 2.01, 0.05, -1.11], ["B", 0.65, -2.08, 0.83], ["B", -1.07, 1.7, 1.18], ["B", 0.53, 2.17, 0.81], ["B", -1.02, -2.02, 0.82], ["B", 2.06, -1.37, -0.24], ["B", 2.03, 1.46, -0.24], ["B", -0.97, 0.07, -2.39], ["B", 0.99, 0.05, -2.41], ["B", -1.53, 0.23, 2.14], ["B", -2.39, -1.33, -0.33], ["B", -2.34, 1.44, -0.27], ["B", 2.11, -1.36, 1.53], ["B", 2.07, 1.46, 1.52], ["B", 0.84, 0.05, 2.84]], "-2, not settled": [["C", -1.94, -0.05, -1.12], ["C", 2.03, -0.05, -1.09], ["B", -1.08, -1.69, 1.17], ["B", 0.67, 2.08, 0.86], ["B", 0.53, -2.16, 0.85], ["B", -1.0, 2.04, 0.84], ["B", 2.08, 1.37, -0.21], ["B", 2.04, -1.45, -0.22], ["B", -0.97, -0.06, -2.37], ["B", 1.01, -0.05, -2.39], ["B", -1.53, -0.24, 2.14], ["B", -2.29, -1.44, -0.23], ["B", -2.39, 1.32, -0.32], ["B", -1.13, 2.56, -0.93], ["B", 0.85, -0.06, 2.85], ["B", 2.14, 1.37, 1.56]]}}}, "notes": {"on all the methods": ["Charges from +1 to −3 were calculated, in a supercell of 120 atoms whose images lie 10.1 Å apart. There, at one mean-value k-point, away from Γ, VASP relaxed 173 defect structures with PBEsol, and then, with r²SCAN, the best at each charge that the defect held. A relaxation stops, often at its first step in the second functional, once it is predicted to gain under 4 meV more in the first or 8 meV in the second (16 after its first step), and that gain is counted. One that runs out of steps may have up to 50 meV left. The size correction (after Kumagai and Oba) uses a static permittivity of 7.3 to 8.2 by axis. Of the structures in PBEsol, 120 began from random places, at charges of +1, 0, −1, −2 and −3. An earlier best structure at each such charge was also relaxed further in PBEsol, towards a tolerance of 0.2 meV. Where PBEsol left other forms near the best there, the lowest few were relaxed in r²SCAN too. That stage, with its finds carried to nearby charges, lowered the first supercell's own state by 0.63 eV at −1.", "Only its likeliest places and some random ones were calculated, so a lower one may have been missed.", "A guest that takes a host atom's site, and leaves that atom between the others, can count as this defect too, but the search often misses such forms. The values aren't compared with those of the two as separate defects, which may cost less.", "Only the nearest neighbours are listed, so longer bonds may be left out.", "Every value leaves out spin–orbit coupling, which in r²SCAN hardly changes the host's gap.", "The host was relaxed with its symmetry kept. On a coarser k-mesh that both codes took, VASP's gap with the supercell's PAW files differs from our DFT code's in HSE06 by −0.003 eV (−0.1%), and in DD-RSH-CAM by −0.001 eV (+0.0%).", "DD-RSH-CAM's share of exact exchange comes from the electronic permittivity in r²SCAN, and wasn't made self-consistent. Fitted to the screening in the random-phase approximation on r²SCAN's bands, its inverse range is 1.51 Å⁻¹.", "The search can still miss a lower structure. In 91 settled defects of a random sample, twelve further random starting structures at each charge that they held lowered the least energy at some Fermi level by over 0.1 eV in 11, in r²SCAN's first supercell. The median of those falls was 0.4 eV (17% of the gap), and the largest 1.9 eV. Counting unstable charges too, 27 of 424 states fell by over 0.1 eV. This record's search had one more round than was tested there, and how often that still misses a structure wasn't measured.", "To scale any error here, 0.1 eV is 2.6% of this crystal's gap in HSE06. The tests and other runs of ours that the methods' notes cite mostly used earlier builds of the programs."], "on r²SCAN": ["Aligned by the mean electrostatic potential, HSE06's valence-band top lies 0.43 eV below r²SCAN's, and its conduction-band bottom 0.13 eV above r²SCAN's, whose gap is 3.24 eV with the supercell's settings. Unless it is said below, a deep level stays put while those edges move, so its depth changes by that edge's shift.", "With r²SCAN, VASP also relaxed the states that are stable or nearly so in a larger supercell, of 315 atoms whose images lie 13.3 Å apart, and corrected them likewise. That changed their energies by −0.02 eV at +1, 0.00 eV at 0, −0.12 eV at −1 and −0.12 eV at −2. The results include those changes, while the structures and the relaxation that follows a capture are the first cell's. Any other charge takes the change of the nearest one that was repeated. Counting from the valence-band top, the first cell alone gave (+1/0) at 2.59 eV; (0/−1) at 2.71 eV; (−1/−2) at 3.62 eV. Not all of that is settled. A still larger cell might move (0/−1) by up to as much again, either way.", "At a charge of +1, it has 2 C at 2.22 to 2.26 Å and 9 B at 2.34 to 2.68 Å, and 2 B atoms have moved 1.0 Å away from it. At a charge of 0, with one unpaired electron and 51% of the atoms' spin on five B, it has 2 C at 2.21 to 2.26 Å and 9 B at 2.35 to 2.66 Å, and 2 B atoms have moved 1.0 Å away from it. At a charge of −1, it has 2 C at 2.24 to 2.30 Å and 9 B at 2.33 to 2.65 Å, and 2 B atoms have moved 1.0 to 1.2 Å away from it. At a charge of −2, with one unpaired electron, it has 2 C at 2.24 to 2.30 Å and 10 B at 2.32 to 2.72 Å, and 2 B atoms have moved 1.0 to 1.2 Å away from it.", "From its element at 0 K, whatever else that would form, it costs 0.59 eV less.", "At a charge of 0 the defect can capture a hole from the valence-band top, which frees 2.60 eV. The atoms then move, by 0.9 amu^½ Å in mass-weighted distance, and give 0.34 eV to phonons, so the emission peaks at 2.26 eV. Of that relaxation, 0.06 eV is the correction for the cell's size, mostly for the ions' polarisation beyond it. The motion and its forces are only those within the cell. By the forces that set off that motion, the phonons' mean energy is 75 meV, and so the Huang–Rhys factor is 4.5. That makes the band 0.37 eV wide at half its height in the cold, and 0.40 eV at 300 K. The two states' parabolas cross 3.8 eV up, which is the classical barrier to capture without light. Any error in HSE06's gap passes into these energies. Stiff modes rule the phonons' mean energy, so the Huang–Rhys factor is a lower bound. In our tests of an earlier version of this method in GaN, emission peaks were 0.15 to 0.9 eV too low, or 4 to 26% of its gap.", "At a charge of −1 or −2 the defect has more electrons than its kind usually holds. The extra electrons may be trapped on the host's atoms beside it, and no run shows whether they would be lower if trapped far away.", "A charge more negative than 0 would be unusual for this defect, and isn't counted. Whether a charge more negative than 0 is stable isn't known, since that turns on an energy that this method can't give.", "These numbers aren't settled, and are only for information. With the Fermi level at the valence-band top, the formation energy came out at 14.10 eV at a charge of −1, 17.72 eV at −2 and 21.91 eV at −3. Counted from the valence-band top, the runs put the level (0/−1) at 2.60 eV and the level (−1/−2) at 3.62 eV.", "HSE06 often makes so wide a gap too narrow, by a few tenths of an eV or, in the widest, by over 2 eV, so levels may lie further from one edge or both than is given, and one just inside the true gap may be missed. The edges' error also passes into the formation energies of charged states, and of those with a shallow or localised carrier.", "The chemical potentials rest on energies at 0 K in r²SCAN, by our DFT code, of the elements, the host and any competing phases, each relaxed within its symmetry and searched for lower magnetic states in small cells. Those phases were picked from lists of known and predicted crystals by earlier calculations and learned potentials' estimates, so one may have been missed. Unmeasured cells that seem to be only the host with a little of the guest weren't counted.", "The potentials depend on a compound of which our lists have no measured structure. If it isn't really so stable, the defect would usually cost less."], "on HSE06": ["Our DFT code then relaxed the perfect cell and five of the defect's structures in HSE06, on the same lattice. The perfect cell's atoms hardly moved. The valence-band top and the gap of 3.81 eV are HSE06's by our DFT code for the crystal's own cell, whose atoms were relaxed likewise, but on a k-mesh and with its symmetry kept. That widened the gap by 0.01 eV.", "The study in r²SCAN has these doubts. A charge more negative than 0 would be unusual for this defect, and isn't counted. Whether a charge more negative than 0 is stable isn't known, since that turns on an energy that this method can't give. The hybrid started only from its structures, so a level beside a charge of −1 isn't settled here either.", "At each structure's end our DFT code searched for a lower electronic state, with the net spin free. The atoms were held in that search, so it can miss a state that is lower only once they have moved. For the states that count it found none more than 0.03 eV lower.", "With r²SCAN, VASP also relaxed the states that are stable or nearly so in a larger supercell, of 315 atoms whose images lie 13.3 Å apart, and corrected them likewise. That changed their energies by −0.02 eV at +1, 0.00 eV at 0, −0.12 eV at −1 and −0.12 eV at −2. HSE06 wasn't run in that cell, and its energies at those charges are given the same changes. A still larger cell might move a level by up to as much again, either way. Any other charge takes the change of the nearest one that was repeated.", "As the Fermi level rises through the gap, the defect's charge seems to go from +1 to −1, then −2. (+1/−1) isn't settled, and came out 2.52 eV above the valence-band top and 1.29 eV below the conduction-band bottom. It takes more than one electron at once, but there the charge 0 lies 0.08 eV higher, so near that a negative U isn't shown. (−1/−2) isn't settled, and came out 3.61 eV above the valence-band top and 0.19 eV below the conduction-band bottom.", "Counting from the valence-band top, the study from r²SCAN's energies, in HSE06's gap of 3.80 eV on r²SCAN's structure, has (+1/0) at 2.60 eV; (0/−1) at 2.60 eV; (−1/−2) at 3.62 eV. Not all of that study's levels are settled.", "At a charge of +1, it has 2 C at 2.21 to 2.27 Å and 9 B at 2.34 to 2.68 Å, and 2 B atoms have moved 1.0 Å away from it. At a charge of −1, it has 2 C at 2.24 to 2.30 Å and 9 B at 2.33 to 2.64 Å, and 2 B atoms have moved 1.0 to 1.2 Å away from it. At a charge of −2, with one unpaired electron and 32% of the atoms' spin on three B, it has 2 C at 2.23 to 2.30 Å and 10 B at 2.32 to 2.71 Å, and 2 B atoms have moved 1.0 to 1.2 Å away from it.", "The defect's own relaxation in HSE06 gained 0.01 eV at +1, 0.02 eV at 0, 0.02 eV at −1, 0.02 eV at −2 and 0.02 eV at −3.", "The following capture's numbers are only for information, and aren't settled, since one of its two states isn't counted as stable. At a charge of −1 the defect can capture a hole from the valence-band top, which frees 2.44 eV. The atoms then move, by 3.3 amu^½ Å in mass-weighted distance, and give 0.54 eV to phonons, so the emission peaks at 1.91 eV. Of that relaxation, 0.04 eV is the correction for the cell's size, mostly for the ions' polarisation beyond it. The motion and its forces are only those within the cell. Any error in HSE06's gap passes into these energies. So this capture's relaxation probably includes a step from one well to another, which one pair of parabolas doesn't describe, and no phonon energy, Huang–Rhys factor, barrier or width is given. This capture is at the level (0/−1), 2.44 eV above the valence-band top and 1.37 eV below the conduction-band bottom. That isn't among the levels above, since the state at a charge of 0 misses being stable by 0.08 eV where it comes nearest. In that state, with one unpaired electron and 45% of the atoms' spin on seven B, it has 2 C at 2.21 to 2.27 Å and 9 B at 2.34 to 2.65 Å, and 2 B atoms have moved 1.0 Å away from it.", "That near the conduction-band bottom, and at so high a charge, (−1/−2) may not lie in the gap at all, given the error of the correction for the cell's size. At a charge of −1 or −2 the defect has more electrons than its kind usually holds. The extra electrons may be trapped on the host's atoms beside it, and no run shows whether they would be lower if trapped far away.", "HSE06 often makes so wide a gap too narrow, by a few tenths of an eV or, in the widest, by over 2 eV, so levels may lie further from one edge or both than is given, and one just inside the true gap may be missed."], "on DD-RSH-CAM": ["Our DFT code then relaxed the perfect cell and five of the defect's structures in DD-RSH-CAM, on the same lattice. The perfect cell's atoms hardly moved. The valence-band top and the gap of 4.02 eV are DD-RSH-CAM's by our DFT code for the crystal's own cell, whose atoms were relaxed likewise, but on a k-mesh and with its symmetry kept. That narrowed the gap by 0.01 eV. DD-RSH-CAM's share of exact exchange falls from 100% at short range to 15% at long range, which is the inverse of the crystal's electronic permittivity, and is half way between at 0.3 Å.", "The study in r²SCAN has these doubts. A charge more negative than 0 would be unusual for this defect, and isn't counted. Whether a charge more negative than 0 is stable isn't known, since that turns on an energy that this method can't give. The hybrid started only from its structures, so a level beside a charge of −1 isn't settled here either.", "At each structure's end our DFT code searched for a lower electronic state, with the net spin free. The atoms were held in that search, so it can miss a state that is lower only once they have moved. For the states that count it found none more than 0.03 eV lower.", "With r²SCAN, VASP also relaxed the states that are stable or nearly so in a larger supercell, of 315 atoms whose images lie 13.3 Å apart, and corrected them likewise. That changed their energies by −0.02 eV at +1, 0.00 eV at 0, −0.12 eV at −1 and −0.12 eV at −2. DD-RSH-CAM wasn't run in that cell, and its energies at those charges are given the same changes. A still larger cell might move a level by up to as much again, either way. Any other charge takes the change of the nearest one that was repeated.", "As the Fermi level rises through the gap, the defect's charge seems to go from +1 to −1, then −2. (+1/−1) isn't settled, and came out 2.62 eV above the valence-band top and 1.39 eV below the conduction-band bottom. It takes more than one electron at once, but there the charge 0 lies 0.07 eV higher, so near that a negative U isn't shown. (−1/−2) isn't settled, and came out 3.70 eV above the valence-band top and 0.31 eV below the conduction-band bottom.", "Counting from the valence-band top, the study from r²SCAN's energies, in HSE06's gap of 3.8 eV, has (+1/0) at 2.60 eV; (0/−1) at 2.60 eV; (−1/−2) at 3.62 eV. That puts (+1/0) 1.20 eV, (0/−1) 1.20 eV and (−1/−2) 0.18 eV below HSE06's conduction-band bottom. Not all of that study's levels are settled.", "At a charge of +1, it has 2 C at 2.23 to 2.26 Å and 9 B at 2.33 to 2.67 Å, and 2 B atoms have moved 1.0 Å away from it. At a charge of −1, it has 2 C at 2.24 to 2.29 Å and 9 B at 2.33 to 2.64 Å, and 2 B atoms have moved 1.0 to 1.2 Å away from it. At a charge of −2, with one unpaired electron and 31% of the atoms' spin on three B, it has 2 C at 2.23 to 2.30 Å and 10 B at 2.32 to 2.71 Å, and 2 B atoms have moved 1.0 to 1.2 Å away from it.", "The defect's own relaxation in DD-RSH-CAM gained 0.01 eV at +1, 0.02 eV at 0, 0.02 eV at −1, 0.02 eV at −2 and 0.02 eV at −3.", "The following capture's numbers are only for information, and aren't settled, since one of its two states isn't counted as stable. At a charge of −1 the defect can capture a hole from the valence-band top, which frees 2.55 eV. The atoms then move, by 3.3 amu^½ Å in mass-weighted distance, and give 0.54 eV to phonons, so the emission peaks at 2.02 eV. Of that relaxation, 0.04 eV is the correction for the cell's size, mostly for the ions' polarisation beyond it. The motion and its forces are only those within the cell. Any error in DD-RSH-CAM's gap passes into these energies. So this capture's relaxation probably includes a step from one well to another, which one pair of parabolas doesn't describe, and no phonon energy, Huang–Rhys factor, barrier or width is given. This capture is at the level (0/−1), 2.55 eV above the valence-band top and 1.46 eV below the conduction-band bottom. That isn't among the levels above, since the state at a charge of 0 misses being stable by 0.07 eV where it comes nearest. In that state, with one unpaired electron and 48% of the atoms' spin on eight B, it has 2 C at 2.21 to 2.27 Å and 9 B at 2.34 to 2.65 Å, and 2 B atoms have moved 1.0 Å away from it.", "At a charge of −1 or −2 the defect has more electrons than its kind usually holds. The extra electrons may be trapped on the host's atoms beside it, and no run shows whether they would be lower if trapped far away."]}, "run_times": ["HSE06 single point, with a search for lower states, in our DFT code, 2 runs (120 to 121 atoms): 161 to 281 s each on 8 vCPUs (AMD EPYC, Intel Xeon).", "HSE06 relaxation, with a search for lower states, in our DFT code, 7 runs (120 to 121 atoms): 82 to 882 s each on 8 vCPUs (AMD EPYC, Intel Xeon).", "HSE06 band edges of the host in our DFT code (15 atoms): 17 s on 16 vCPUs (AMD EPYC).", "HSE06 relaxation of the host's own cell in our DFT code (15 atoms): 28 s on 8 vCPUs (AMD EPYC).", "HSE06 band edges of the host in our DFT code (15 atoms): 174 s on 8 vCPUs (Intel Xeon).", "DD-RSH-CAM single point, with a search for lower states, in our DFT code, 2 runs (120 to 121 atoms): 174 to 261 s each on 8 vCPUs (AMD EPYC).", "DD-RSH-CAM relaxation, with a search for lower states, in our DFT code, 7 runs (120 to 121 atoms): 95 to 922 s each on 8 vCPUs (AMD EPYC, Intel Xeon).", "DD-RSH-CAM band edges of the host in our DFT code (15 atoms): 22 s on 16 vCPUs (AMD EPYC).", "DD-RSH-CAM relaxation of the host's own cell in our DFT code (15 atoms): 44 s on 8 vCPUs (AMD EPYC).", "DD-RSH-CAM band edges of the host in our DFT code (15 atoms): 63 s on 8 vCPUs (AMD EPYC).", "HSE06 single point of a reference in our DFT code (1 atoms): 37 s on 8 vCPUs (Intel Xeon).", "r²SCAN single point, with a search for lower states, in our DFT code, 5 runs (120 to 121 atoms): 45 to 226 s each on 8 vCPUs (AMD EPYC, Intel Xeon).", "r²SCAN single point of a reference in our DFT code (1 atoms): 6 s on 8 vCPUs (Intel Xeon).", "G₀W₀ of the host in our DFT code (15 atoms): 17 s on 16 vCPUs (AMD EPYC).", "G₀W₀ of a doped supercell in our DFT code, 2 runs (121 atoms): 52 to 53 s each on 16 vCPUs (AMD EPYC)."]}